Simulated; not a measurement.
{"formula": "CoNiPd", "space_group": "C2/m", "property": "magnetic moments under pressure", "method": {"name": "r²SCAN, from cells of slightly less and more volume with the shape and atoms relaxed, at 0 K", "program": "dft", "known_error": "In our tests of r²SCAN on three strongly magnetic metals, the net moment's fall with pressure was within 12% of the measured one in two of them, but three times too small in YFe₂, and in 29 crystals whose d ln m/d ln V was 1 or more, another meta-GGA found no magnetic order in half, and typically differed by a factor of two in the rest."}, "notes": ["The remaining notes are on the crystal's structure and ground state.", "r²SCAN puts the magnetic metals Cr, Fe and Co too low in energy beside many of their compounds, so one that has been made can seem unstable, most of all where that element is among its competing phases.", "r²SCAN can give a metal moments that are too large, or that the real one lacks, and can choose the wrong order."], "values": {"log_moment_slope_with_log_volume": 0.38, "hydrostatic_bulk_modulus_GPa": 200}, "structure": {"cell": {"a": 11.09, "b": 2.604, "c": 5.231, "beta": 104}, "sites": [["Co", "4i", 0.0004, 0, 0.2187], ["Ni", "4i", 0.3351, 0, 0.9194], ["Pd", "4i", 0.343, 0, 0.4164]], "relaxed_in": "r²SCAN", "starting_structure": "a calculated one from the Alexandria database"}, "ground_state": {"method": "r²SCAN", "program": "dft", "energy_above_hull_meV_per_atom": 51, "magnetic_order": "ferromagnetic"}, "notes_on_the_results": {"notes": ["With 2% less and more volume (steps of 0.02 in ln V), and the shape and atoms relaxed, in the same magnetic order, the pressure changes by +4.21 and −3.79 GPa, which is a bulk modulus of 200 GPa. Each 1% of volume changes a by 0.37%, b by 0.31% and c by 0.32%, and the angles too.", "The integral of the spin density's size, which is 1.19 μB per atom, changes by −0.78% when squeezed and by +0.73% when stretched, so d ln m/d ln V is 0.38. The net moment changes by −0.018 and +0.016 μB per formula unit."]}, "run_times": {"this_property": ["r²SCAN relaxation in a fixed cell, 9 runs (6 atoms, 1,280 k-points, spin-polarised): from 18 s (1 step) to 42 s (4 steps) on 16 vCPUs (AMD EPYC), summing to 4.5 min."]}}